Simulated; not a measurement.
{"formula": "Na2CmF6", "space_group": "P-3", "property": "electric field gradients and quadrupole couplings", "method": {"name": "r²SCAN", "program": "dft", "known_error": "In our tests on 74 crystals, none a known magnet or with a U, 83 quadrupole couplings lay typically 10% from the measured ones, but small ones can be far off, and in four salts with nearly degenerate d orbitals Fe's Mössbauer splittings were mostly 1.6 to 3 times too large."}, "notes": ["The gradients are for atoms at rest. Vzz is the tensor's principal value of largest size. A coupling is the size of eQVzz/h, for the isotope's tabulated quadrupole moment Q (Stone, IAEA, INDC(NDS)-0833, 2021). A site's number counts its element's sites in the structure's order.", "Spin–orbit coupling is left out, which can move the gradients at and beside Cm. In our tests it moved some heavy elements' by next to nothing, and Bi's in Bi₂Se₃ by over half.", "The gradients are those of the magnetic state, whose order, uneven filling of the orbitals or slight distortion can give a site a gradient or an asymmetry that the structure's symmetry forbids. Where it makes a site's atoms differ, the largest is given. An NQR line leaves out the hyperfine field of that order, which would split it.", "The remaining notes are on the crystal's structure and ground state.", "Nearly all the compounds of Cm from which the hull is built are copies of like elements' compounds, so a missing competing phase is likelier than usual.", "A partly filled 5f shell has several states in r²SCAN, and a calculation can end in one that is up to 0.1 eV per atom above the lowest, with another gap and another ranking of the magnetic orders.", "The ground state's moments on curium are the spins alone, without the orbital moments that spin–orbit coupling brings. The real moments on curium, and their order, may be quite different, or they may vanish.", "r²SCAN puts the filled 5f levels of curium too high and the empty ones too low, so the real gap may be much wider than r²SCAN's, as it was by 1.5 to 2 eV in our tests of three dioxides.", "r²SCAN can choose the wrong magnetic order, or give one to a crystal that really has none."], "structure": {"cell": {"a": 6.021, "c": 7.085}, "sites": [["Na", "1a", 0, 0, 0], ["Na", "1b", 0, 0, 0.5], ["Na", "2d", "1/3", "2/3", 0.1335], ["Cm", "2d", "1/3", "2/3", 0.6474], ["F", "6g", 0.0723, 0.3879, 0.391], ["F", "6g", 0.0847, 0.3781, 0.8529]], "relaxed_in": "r²SCAN", "starting_structure": "a guess, made by putting other elements into another crystal's structure, with its cell estimated from like compounds, by learned potentials and a fit to DFT's volumes"}, "values": {"sites": {"Na1": {"Vzz_1e21_V_per_m2": 1.04, "asymmetry": 0.0, "Vzz_axis": "along c", "isotope": "23Na", "quadrupole_coupling_size_MHz": 2.61, "highest_NQR_line_MHz": 1.3}, "Na2": {"Vzz_1e21_V_per_m2": 1.73, "asymmetry": 0.0, "Vzz_axis": "along c", "isotope": "23Na", "quadrupole_coupling_size_MHz": 4.34, "highest_NQR_line_MHz": 2.17}, "Na3": {"Vzz_1e21_V_per_m2": 0.32, "asymmetry": 0.0, "Vzz_axis": "along c", "isotope": "23Na", "quadrupole_coupling_size_MHz": 0.817, "highest_NQR_line_MHz": 0.408}, "Cm": {"Vzz_1e21_V_per_m2": null}, "F1": {"Vzz_1e21_V_per_m2": 5.72, "asymmetry": 0.15}, "F2": {"Vzz_1e21_V_per_m2": 5.43, "asymmetry": 0.49}}}, "ground_state": {"method": "r²SCAN", "program": "dft", "energy_above_hull_meV_per_atom": 0, "magnetic_order": "ferromagnetic"}, "notes_on_the_results": {"notes": ["In 10²¹ V/m², Vzz comes out as −12.7 (asymmetry 0.00) at Cm. That isn't given as a value, since the f shell may be partly filled, and this calculation can't be relied on for which of its orbitals are filled."]}, "run_times": {"this_property": ["r²SCAN single point with electric field gradients (18 atoms, 192 k-points, spin-polarised): 35 s on 16 vCPUs (Intel Xeon)."]}}